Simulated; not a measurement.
{"formula": "Ba2In2Sb3", "space_group": "C2/m", "property": "Bader charges", "method": {"name": "r²SCAN+rVV10, with Bader's analysis of the density", "program": "our DFT code", "known_error": "In our tests on over 100 crystals, our DFT code's and VASP's mean charges of an element differed by 0.01 e in the median, and by about 0.3 e at most, in perchlorates, where our DFT code's match a calculation with all the electrons."}, "notes": ["Sites are numbered by element in the order of the structure's list, and are given only where an element's atoms differ by 0.05 e or more.", "A Bader charge is not an oxidation state: in a salt it's usually smaller, and in an alloy it also counts how the atoms share the space.", "Our own script averages the atoms' charges, and gives any maximum of the density on a bond between two like atoms of a non-metal or metalloid to those atoms.", "Electrons between the atoms, as in an electride, count as an atom's unless the density has a maximum there.", "The values leave out spin–orbit coupling."], "values": {"mean_charges_e": {"Ba": 1.3, "In": 0.29, "Sb": -1.06}, "charges_of_unlike_sites_e": {"Sb1": -0.9, "Sb2": -1.04, "Sb3": -1.25}, "mean_basin_volumes_Å3": {"Ba": 29.9, "In": 27.9, "Sb": 44.4}}, "structure": {"cell": {"a": 17.499, "b": 4.794, "c": 14.598, "beta": 125.67}, "sites": [["Ba", "4i", 0.1003, 0, 0.4619], ["Ba", "4i", 0.2387, 0, 0.8405], ["In", "4i", 0.0981, 0, 0.1664], ["In", "4i", 0.4499, 0, 0.191], ["Sb", "4i", 0.1057, 0, 0.9553], ["Sb", "4i", 0.3463, 0, 0.6881], ["Sb", "4i", 0.4143, 0, 0.3562]], "relaxed_in": "r²SCAN+rVV10", "starting_structure": "a calculated one from the Alexandria database"}, "ground_state": {"method": "r²SCAN+rVV10", "program": "our DFT code", "energy_above_hull_meV_per_atom": 36, "magnetic_order": "none"}, "run_times": {"this_property": ["Our DFT code, r²SCAN+rVV10 single point with Bader charges (14 atoms, 225 k-points): 31 s on 16 vCPUs (AMD EPYC)."]}}